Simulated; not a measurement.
{"material": "amorphous Ni₆₄Si₃₆", "nominal_atomic_percent": {"Ni": 64.0, "Si": 36.0}, "how_its_cells_were_made": "The learned potential PET-MAD-S 1.6 cooled 6 melts of about 100 atoms (starting temperature 1600 to 1800 K) at 18 to 56 K/ps, with its pressure corrected to DFT's, to 45% of their starting temperature, and then to 300 K in a few ps. VASP, in r²SCAN at one k-point, without spin, then relaxed each glass's atoms and volume at 0 K. So fast a quench leaves more disorder than a real glass has, and the composition may really crystallise or unmix.", "cell": "Number 5 of 6. One cell's values scatter about the glass's.", "atoms_in_the_cell": {"Ni": 64, "Si": 36}, "structure": {"method": "A learned potential's quench, relaxed in r²SCAN by VASP.", "cubic_cell_side_angstrom": 10.336, "positions_angstrom": {"Ni": [[1.55, 1.59, 7.9], [0.05, 2.5, 3.28], [9.55, 1.33, 7.08], [8.74, 4.7, 8.17], [1.79, 6.31, 3.1], [5.35, 8.93, 2.82], [6.97, 5.95, 10.26], [5.72, 3.57, 3.14], [5.58, 6.41, 6.27], [5.21, 0.36, 5.84], [0.71, 4.42, 4.64], [3.83, 5.54, 9.95], [3.98, 8.34, 7.25], [1.07, 3.05, 0.85], [5.95, 4.63, 8.43], [6.76, 2.36, 5.44], [7.54, 6.65, 7.76], [6.49, 8.7, 7.0], [3.79, 5.02, 2.13], [2.48, 7.57, 0.67], [6.1, 1.05, 3.36], [7.33, 1.89, 1.4], [3.52, 3.12, 0.47], [8.02, 7.76, 3.28], [3.4, 6.89, 5.0], [7.08, 9.47, 4.65], [9.39, 5.84, 5.99], [3.93, 1.18, 8.79], [5.78, 2.43, 9.73], [4.94, 4.03, 6.29], [2.37, 3.5, 6.57], [8.59, 9.55, 8.24], [7.61, 5.25, 4.2], [8.86, 0.91, 4.49], [3.22, 9.44, 4.98], [10.17, 8.79, 2.84], [10.25, 4.8, 2.35], [1.05, 0.04, 5.69], [9.77, 2.67, 9.28], [0.44, 8.2, 9.27], [6.08, 6.19, 2.32], [7.61, 2.52, 7.84], [0.09, 0.39, 9.68], [4.9, 7.69, 0.5], [6.9, 8.33, 9.42], [2.47, 1.78, 4.5], [9.6, 8.52, 5.28], [0.66, 6.0, 8.04], [2.26, 1.31, 2.06], [8.86, 9.08, 0.6], [3.46, 5.65, 7.47], [3.77, 10.07, 0.83], [9.76, 0.74, 1.71], [8.96, 3.4, 5.58], [3.26, 4.33, 4.51], [6.41, 0.35, 8.43], [2.41, 9.04, 2.65], [6.36, 10.2, 0.63], [1.77, 4.03, 9.09], [0.16, 7.02, 1.15], [7.61, 4.28, 1.74], [1.53, 8.04, 6.76], [9.8, 4.94, 10.33], [2.45, 9.57, 8.98]], "Si": [[5.44, 2.1, 7.35], [5.18, 8.38, 5.14], [5.15, 5.5, 4.24], [0.42, 9.84, 7.69], [2.11, 1.34, 10.12], [5.5, 4.31, 0.78], [8.93, 7.0, 9.64], [4.98, 1.66, 1.41], [8.52, 6.22, 1.77], [6.93, 8.06, 1.29], [1.41, 8.17, 4.5], [7.91, 10.05, 2.6], [3.85, 3.57, 8.47], [1.73, 5.72, 6.03], [7.99, 2.86, 3.51], [9.89, 6.47, 3.87], [5.31, 6.86, 8.6], [7.58, 7.28, 5.49], [7.6, 0.38, 6.43], [0.79, 0.36, 3.51], [7.66, 3.67, 9.85], [9.32, 2.92, 1.26], [8.18, 0.92, 9.8], [0.57, 2.24, 5.55], [1.01, 9.34, 0.89], [9.57, 7.63, 7.35], [4.78, 9.33, 9.21], [3.92, 0.38, 3.26], [7.22, 4.62, 6.44], [1.75, 5.32, 0.75], [3.87, 7.23, 2.57], [0.24, 3.77, 7.38], [2.55, 7.22, 8.8], [2.07, 3.6, 2.79], [3.08, 0.2, 6.91], [4.58, 2.38, 4.76]]}}, "density": {"method": "The volume that VASP's r²SCAN gave after the learned potential's quench.", "known_error": "Against 31 measured amorphous metals it was 3% high on average, and its root-mean-square error in a change was 9%.", "g_per_cm3": 7.17}, "resistivity": {"method": "Calculated by the Kubo–Greenwood formula, in r²SCAN without spin, by our plane-wave PAW DFT code, at 500 eV on a shifted 3×3×3 mesh. The formula's delta function is broadened to a half-width of 0.1 eV at 1/e of its height. The conductivity is averaged over the axes. The structure is VASP's relaxed one, with no thermal motion, so the temperature enters only by the Fermi function. Spin–orbit coupling, localisation beyond the cell, and a real sample's impurities, voids and surfaces are left out.", "known_error": "It narrowly missed our bar on 93 measured amorphous metals with under 40% of Mn, Fe and Co. It was about 10% low on average, and the root-mean-square error of the logarithm was 26% (32% among films), against 53% for one constant. By a split made afterwards, the 71 that are based on transition metals give 21% against 28%, with 83% of clearly different pairs in the right order, where our bar is 85%. All ten that measure over 300 µΩ cm came out at 0.4 to 0.7 of that. Only one of the 93 held nitrogen, and none was a boride or phosphide of an early transition metal.", "at_300_k_microohm_cm": 184.0, "at_other_broadenings_microohm_cm": {"0.05 eV": 186.0, "0.2 eV": 172.0, "0.4 eV": 167.0}, "notes_on_the_results": {"cautions": ["Among the checked alloys that were calculated at 100 to 200 µΩ cm, one constant did as well as this method (22%), so a small difference from another such alloy may not be real."]}}, "density_of_states": {"method": "Our sums over the same levels, in r²SCAN without spin, by our plane-wave PAW DFT code, each broadened by exp(−x²/s²) with s = 0.15 eV, and counting both spins.", "known_error": "It wasn't checked against measurements. A measured Sommerfeld coefficient is larger than the bare one, by the electrons' coupling to vibrations and spins.", "at_the_fermi_level_per_ev_and_atom": 0.38}, "run_times": ["r²SCAN ground state and Kubo–Greenwood sums in our DFT code (100 atoms): 165 s on 16 vCPUs (AMD EPYC)."]}